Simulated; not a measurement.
{"formula": "CsRb3Cl4", "space_group": "Cmmm", "property": "band gap", "method": {"name": "HSE06, without phonons or spin–orbit coupling, but for the values that name the coupling", "program": "dft"}, "structure": {"cell": {"a": 9.416, "b": 13.294, "c": 4.691}, "sites": [["Cs", "2a", 0, 0, 0], ["Rb", "2b", 0.5, 0, 0], ["Rb", "4f", 0.25, 0.25, 0.5], ["Cl", "4h", 0.2613, 0, 0.5], ["Cl", "4i", 0, 0.2554, 0]], "relaxed_in": "r²SCAN+rVV10", "starting_structure": "a calculated one from the Alexandria database"}, "values": {"band_gap_eV": 6.27, "gap_type": "direct", "valence_top_at": "Γ", "conduction_bottom_at": "Γ", "least_direct_gap_eV": 6.27, "band_gap_with_spin_orbit_eV": 6.22}, "ground_state": {"method": "r²SCAN+rVV10", "program": "dft", "energy_above_hull_meV_per_atom": 19, "band_gap_eV": 5.45, "magnetic_order": "none"}, "notes_on_the_results": {"notes": ["The gap with spin–orbit coupling is HSE06's, less the 0.05 eV that the coupling takes from the gap in r²SCAN on this structure."], "on_the_method": {"known_error": "In our tests on 19 halides to which it gave over 6 eV, HSE06 was 2 eV narrower than the measured gap on average."}}, "run_times": {"this_property": ["HSE06 single point with band energies (8 atoms, 16 k-points, bands at 1 k-point): 11 s on 16 vCPUs (Intel Xeon).", "r²SCAN single point, 2 runs (8 atoms): 7 s (32 k-points) and 11 s (120 k-points) on 4 vCPUs (Intel Xeon).", "r²SCAN single point with band energies, 2 runs (8 atoms, 32 k-points): 8 s (bands at 17 k-points) and 12 s (bands at 79 k-points) on 4 vCPUs (Intel Xeon).", "r²SCAN+SOC single point with band energies (8 atoms, 32 k-points, with a search for the band edges over many further k-points): 9 s on 16 vCPUs (Intel Xeon).", "Together these used 7.9 vCPU-minutes.", "Of these, the runs added for a study of the band edges with spin–orbit coupling (methods run: r²SCAN, r²SCAN+SOC) used 4.9 vCPU-minutes.", "A calculation may also rest on runs that weren't added for it."]}}